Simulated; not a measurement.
{"formula": "Tl2CuF4", "space_group": "I4/mmm", "property": "refractive index and optical absorption", "method": {"name": "r²SCAN by independent particles, moved to HSE06's gap, without excitons, local fields, phonons or spin–orbit coupling", "program": "dft", "known_error": "We have no test on magnets, and in our tests on 54 other crystals with direct gaps over 1.2 eV, it missed the refractive index measured below the gap by 3% on average."}, "notes": ["The onsets share the error of HSE06's gap. In our tests on 44 magnetic insulators of 3d metals, HSE06 missed the measured gap, mostly an edge of absorption, by 0.7 eV on average, and was usually too wide.", "The remaining notes are on the crystal's structure and ground state.", "r²SCAN can choose the wrong magnetic order, or give one to a crystal that really has none."], "caution": "Some of these results are doubtful; see the notes after them.", "values": {"refractive_index_at_long_wavelengths": 1.78, "electronic_permittivity": 3.15, "refractive_index_at_589_nm": 1.81, "refractive_index_at_589_nm_by_polarisation": {"across c": 1.81, "along c": 1.8}, "birefringence_at_long_wavelengths": 0.005, "birefringence_at_589_nm": 0.004, "abbe_number": 34, "onset_of_direct_absorption_at_1_per_μm_eV": 4.14, "onset_above_band_gap_eV": 0.57, "onset_of_direct_absorption_at_10_per_μm_eV": 4.26, "direct_absorption_at_589_nm_per_μm": 0, "efficiency_of_an_ideal_solar_cell_0.5_μm_thick_by_direct_absorption_percent": 0.0}, "structure": {"cell": {"a": 4.187, "c": 13.504}, "sites": [["Tl", "4e", 0, 0, 0.3569], ["Cu", "2a", 0, 0, 0], ["F", "4c", 0, 0.5, 0], ["F", "4e", 0, 0, 0.1394]], "relaxed_in": "r²SCAN", "starting_structure": "a calculated one from the Materials Project"}, "ground_state": {"method": "r²SCAN", "program": "dft", "energy_above_hull_meV_per_atom": 13, "magnetic_order": "antiferromagnetic"}, "notes_on_the_results": {"notes": ["Every transition is moved up by 3.11 eV, which makes the least direct gap 4.13 eV, as in HSE06. The band gap in HSE06 is 3.57 eV, and without phonons nothing is absorbed between the two.", "The transition across r²SCAN's least direct gap is forbidden or nearly so: its Kane energy 2|p|²/m is under 0.01 eV. No transition at that point up to 3.0 eV higher has a mean Kane energy of 1 eV.", "Some polarisation reaches 1 per μm at 4.13 eV, and at 5.29 eV all of them do, a spread of 1.16 eV. By axis, it is first reached at 4.13 eV across c and 5.29 eV along c.", "Up to 11 eV, the mean ε₂, smoothed by 0.1 eV, has peaks of 1.2 at 4.4 eV, 0.97 at 5.4 eV, 0.57 at 6.6 eV and 4.5 at 9.0 eV.", "The shift exceeds the gap that it corrects, so the strength of the absorption near the edge is uncertain. Where that absorption is strong, the index is uncertain too, even at long wavelengths. In a magnet one shift for all transitions is crude, and those within an ion's own shell, which colour many such crystals, are missing. Its magnetic order, with its orbitals, has less symmetry than the given structure, and so adds to any difference between polarisations. Domains, or warmth, would average that part out. If p, d or f levels of Tl form a band edge, spin–orbit coupling mixes them, which can brighten a weak or forbidden transition, though not one that parity forbids, and can shrink the spread between polarisations.", "The order of its spins splits polarisations that the given structure makes alike, so the spread of the onsets is unsure, and the birefringence may owe something to that order.", "The remaining notes are on the crystal's structure and ground state.", "The crystal lies 13 meV per atom above another structure of this formula, one from our own calculations in space group Cmce.", "In its magnetic order, a distortion strains the crystal by up to 1.8%, which is averaged out in the structure that is given.", "Without a U, the gap in r²SCAN of a compound with moments on an open d shell can be several times too narrow."]}, "run_times": {"this_property": ["HSE06 single point with band energies (14 atoms, 36 k-points, bands at 4 k-points, spin-polarised): 28 s on 16 vCPUs (Intel Xeon).", "r²SCAN single point with independent-particle optics (14 atoms, 400 k-points, 200-point k-mesh for the optics, 122 bands, k·p interpolation between the k-points, spin-polarised): 65 s on 16 vCPUs (Intel Xeon).", "r²SCAN single point with independent-particle optics (14 atoms, 400 k-points, 1 k-point for the optics, 20 empty bands, spin-polarised): 26 s on 16 vCPUs (AMD EPYC).", "Together these used 32 vCPU-minutes."]}}